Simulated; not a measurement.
{"formula": "Fe2Ni7", "space_group": "P-62m", "property": "magnetic ground state among collinear orders", "method": {"name": "r²SCAN", "program": "dft", "known_error": "On metals of V to Ni other than oxides and halides in our tests, it told rightly whether a magnet has a net moment or is an antiferromagnet in 82 of 96, made strong magnets' net moments 14% too large on average, and gave moments to 13 of 22 that have no magnetic order. Its competing phases and elements may have used any of our builds. Put on one zero, their energies agreed within 0.13 meV per atom in nine of ten, but about one magnetic run in fifty ended in another state."}, "notes": ["The moments are spins alone, and a site's is that within a sphere whose radius is about 0.4 of its atom's shortest bond.", "A label such as Ni1 counts that element's sites, in the structure's order.", "Moments that are too large can reverse the polarisation's sign, as they do in iron.", "r²SCAN puts the magnetic metals Cr, Fe and Co too low in energy beside many of their compounds, so one that has been made can seem unstable, most of all where that element is among its competing phases.", "In our tests r²SCAN made most magnetic metals' net moments too large, a few by over half. A weak moment can be several times too large, and even a large one may not be real."], "caution": "Some of these results are doubtful; see the notes after them.", "values": {"magnetic_order": "ferromagnetic", "kind_of_order_is_decided_in_this_method": true, "net_moment_μB_per_formula_unit": 10.53, "magnetisation_T": 1.26, "site_moments_μB": {"Fe": 2.98, "Ni1": 0.8, "Ni2": 0.76, "Ni3": 0.71}, "spin_polarisation_at_fermi_level_percent": -63, "list_of_orders": [{"order": "parallel spins", "energy_meV_per_magnetic_atom": 0}, {"order": "spins opposed in none of the Fe–Fe pairs at 2.44 Å and 1/3 at 3.92 Å", "energy_meV_per_magnetic_atom": 54}, {"order": "spins opposed in half of the Fe–Fe pairs at 2.44 Å and none at 3.92 Å", "energy_meV_per_magnetic_atom": 56}, {"order": "spins opposed in none of the Fe–Fe pairs at 2.44 Å and 2/3 at 3.92 Å", "energy_meV_per_magnetic_atom": 63}, {"order": "spins opposed in all of the Fe–Fe pairs at 2.44 Å and none at 3.92 Å", "energy_meV_per_magnetic_atom": 105}]}, "structure": {"cell": {"a": 6.796, "c": 2.443}, "sites": [["Fe", "2c", "1/3", "2/3", 0], ["Ni", "1b", 0, 0, 0.5], ["Ni", "3f", 0.3059, 0, 0], ["Ni", "3g", 0.6418, 0, 0.5]], "relaxed_in": "r²SCAN", "starting_structure": "a calculated one from the Alexandria database"}, "ground_state": {"method": "r²SCAN", "program": "dft", "energy_above_hull_meV_per_atom": 110}, "notes_on_the_results": {"notes": ["By their coarse meshes of k-points, the list's energies can be several meV off.", "The polarisation is averaged over about 0.1 eV, and is negative since it favours the minority spin.", "Another structure of this formula, one from Alexandria in space group P-31m, lies 31 meV per atom below the crystal.", "This is the lowest state found from 12 collinear starts. The list's distances and energies, per Fe or Ni atom, are from rougher runs with fewer k-points, on the structure relaxed from parallel spins. With the two compared states relaxed and with the full k-points, the best other state lies 52 meV per Fe or Ni atom higher. The list leaves out further states, from +87 up."]}}